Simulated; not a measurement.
{"step": "Al(CH3)3* → Al(CH3)2* + CH3*", "covered_by": "Br*, 10 in the cell, or 7.3 a nm²", "face": "γ-TiAl(110)", "about": "Part of a network of reactions for the thermal atomic layer deposition of TiAl on itself. The slab was cut from the crystal at rev-vdW-DF2's lattice (a = 2.808, c = 4.064 Å), and is 8.4 Å thick, with its lowest 57% of atoms held and Al outermost. Its indices are those of the usual four-atom cell, whose a is √2 times that one. In rev-vdW-DF2 it had the lowest surface energy, by only 1 to 3%, of 8 endings of 5 low-index faces that aren't polar, each in its smallest cell, at chemical potentials midway between those of the film's equilibria with its two neighbouring solids. In rev-vdW-DF2's tests of this slab with Cl, CO and an adatom, a finer k-mesh than the energies' moved an energy of adsorption by up to 0.02 eV (1.3%), a wider cell (where the site was the same) by 0.02 eV (1.4%), and more held layers by 0.09 eV (6.0%), where the percentages are of those energies' mean size. The film is taken to be this form of the crystal, though it may grow in another, or be amorphous. The clean slab has no moment in rev-vdW-DF2, but r²SCAN+rVV10 has a magnetic state that is 5 meV an atom lower, which isn't used.", "method": "Plane-wave PAW DFT in our DFT code. rev-vdW-DF2 made the structures and vibrations, from starts that learned potentials proposed, and r²SCAN+rVV10, optB88-vdW and RPBE are single points on those structures. optB88-vdW is close kin to rev-vdW-DF2, so their agreement shows little. RPBE has no dispersion, so it binds large fragments too weakly, to the slab and to each other. A star marks what is adsorbed. Energies are electronic, with no zero-point energy unless they say so. PET-MAD ran with D3 dispersion. The slab is Al48Ti36, with its lowest 48 atoms held, in a cell of 1.37 nm² by 27.5 Å, with a dipole correction. Its k-mesh is 2×2 shifted for structures and 3×3 for energies, which are extrapolated from a Gaussian smearing of 0.2 eV. Each energy had a search for lower electronic states. rev-vdW-DF2's also tested for a magnet, and the other methods have spin only where it found one. In a bond or a structure the slab's atoms are marked (s) and the layer's (l), and z is from the slab's highest atom under the layer alone. Atoms count as bonded within 1.22 times the sum of their covalent radii plus 0.1 Å, and hollows of different stacking aren't told apart. Wavenumbers are with the slab held still, so by the reduced mass the stretch of a bond to one of its atoms is too low, by up to about half where that atom is much the lighter. The layer is held still too, so the stretch of a heavy atom's bond to one of its light atoms can be several times too low. The layer's copies are spectators, and whatever the equation names is added to them. Every structure has that same count, which stay whole on the slab but are arranged anew, and its energy is taken against the layer alone, as its own search arranged it, which needn't be the lowest way. What is added can squeeze the spectators into the rest of a small cell, which can cost more than on a wide face at this coverage. Only a metal atom that is added, bare or in a complex, may bond to spectators, and not if one of its ligands is their like. Any other bond to one counts as another species, and so as another step. Whether such a layer would form, or last at a process's temperature, isn't tested here. Each reactant and product is at its lowest found, in a cell of its own with the whole layer. But Al(CH3)3* was sought by landing the free molecule, so a lower form may lie behind a barrier. A path may pass through such a form, and the values still count from the given one.", "the_layer_alone_in_rev-vdW-DF2": {"copies_by_their_bonds": {"Br to 2 Al": 4, "Br to 1 Al": 3, "Br to 1 Al and 2 Ti": 2, "Br to 1 Al and 1 Ti": 1}, "it_rebuilds_the_face": "It moves atoms of the slab by up to about 1.3 Å."}, "search": "The learned potential PET-MAD began 18 scans and 40 guesses with the bonds half made, tried tops in 64 further arrangements of the spectators, and refined the lowest. DFT tried 2 of its lowest paths, and a lower one may exist. Moves between sites, of the spectators too, are taken to be faster than the step.", "known_errors": ["Against 15 barriers of small molecules on Ru, Rh, Ir and NiAl, derived from measurements (three are those of functionals that match molecular beams, one of them RPBE), the mean absolute error was 0.41 eV (46% of the mean size) in rev-vdW-DF2, 0.50 (55%) in r²SCAN+rVV10, 0.35 (39%) in optB88-vdW and 0.16 (18%) in RPBE. On average rev-vdW-DF2 put the 7 from the gas 0.56 eV (77%) too low, the 5 splittings on the surface 0.29 eV (31%) too low and the 3 recombinations 0.28 eV (22%) too high. In rev-vdW-DF2, 29 differences between them of over 0.2 eV (0.87 on average) were 58% off, and 86% had the right sign. So rev-vdW-DF2 missed our pass mark (0.2 eV and 25%, with differences under 50% off and 85% right in sign). RPBE met it. Trends between faces are barely tested. No measured case had a halogen, a precursor or a large ligand, or was on Mo or a silicide.", "In all 26 whole reactions that were checked against tabulated enthalpies (of metal halides, carbonyls and RuO₄), all four methods put the way from the gaseous precursor to the film too far uphill, by a mean 1.6 to 1.9 eV a molecule (47% to 57% of the mean size). Their spread doesn't show this error, and how it's shared among the steps is unknown.", "That check is of clean faces. Among spectators only two values were checked, water's binding among O on Ru and CO's barrier to burning among O on Rh (with 0.44 of a layer, against the measured 0.5), and the mean absolute error was 0.18 eV (20% of the mean size) in rev-vdW-DF2, 0.33 (37%) in r²SCAN+rVV10, 0.18 (21%) in optB88-vdW and 0.27 (30%) in RPBE. These are too few for a pass.", "A lower arrangement may exist. A fragment that is no step's reactant has seldom had such a start.", "Of 161 random states and tops on covered faces, a search twice as long from another seed found one lower by over 0.1 eV for 29 (18%), by 1.12 eV at most, and only a higher one for 25. It found one for 1 of the 2 that had none.", "In 14 random cases with no spin in the narrower cells, VASP's r²SCAN+rVV10 gave the saddles' heights over their two ends within 0.008 eV of this program's on average (1.0% of their mean size), and 0.04 eV at worst."], "outcome": "On the lowest proposed path DFT couldn't converge this step's saddle, so the barrier is only an estimate, which may be too high or too low. The top is no stationary point: DFT relaxed it with its reacting coordinates held where PET-MAD's path was highest, and with springs on any other bond within the adsorbate that was about to part. ", "top_above_the_free_molecule_eV": {"clean": {"rev-vdW-DF2": -0.95, "r²SCAN+rVV10": -1.17, "optB88-vdW": -0.92, "RPBE": -0.12}}, "reaction_energy_eV": {"covered": {"rev-vdW-DF2": -0.57, "r²SCAN+rVV10": -0.56, "optB88-vdW": -0.56, "RPBE": -0.53, "range": "0.04 eV, 7% of their mean size (0.01 eV without RPBE)", "signs": "agree"}}, "in_rev-vdW-DF2": {"apart": {"Al(CH3)3*": "C to 1 Al; Al to a spectator's Br", "Al(CH3)2*": "it lies clear of the slab; Al to a spectator's Br (×2)", "CH3*": "C to 1 Al"}, "at_the_top": {"bonds_to_the_slab_Å": {"Al1–Al(s)": [2.48, 2.78, 3.16], "Al1–Ti(s)": [2.84, 3.2], "C2–Al(s)": [2.03], "C10–Al(s)": [2.12]}, "own_bonds_Å": {"Al1–C6": 1.98, "Al1–C10": 2.26}, "bader_charge_e": "not given, as its basins were doubtful", "work_function_eV": {"the_layer_alone": 5.21, "with_it": 5.02}, "wavenumbers_cm-1": "55 122 157 164 188 215 229 246 258 294 326 374 401 437 554 600 608 626 647 664 713 1177 1178 1207 1377 1381 1387 1397 1410 1417 2940 2942 2949 3005 3014 3017 3023 3030 3080", "to_the_nearest_spectators_Å": ["H11–Br(l) 2.52", "H13–Br(l) 2.60", "H13–Br(l) 2.65"], "structure_Å": "Al1 0.00 0.00 0.78; C2 1.67 -2.78 1.65; H3 1.63 -3.85 1.90; H4 2.54 -2.37 2.19; H5 0.77 -2.33 2.10; C6 -0.64 -0.16 2.65; H7 -1.57 -0.74 2.74; H8 -0.83 0.85 3.06; H9 0.14 -0.63 3.26; C10 2.09 0.40 1.53; H11 1.73 1.23 2.15; H12 2.07 -0.52 2.13; H13 3.17 0.60 1.40; Ti(s) -0.18 -1.01 -1.87; Ti(s) -0.28 1.71 -1.91; Al(s) -1.57 -2.53 -0.27; Al(s) 2.04 0.33 -0.58; Al(s) -2.32 0.27 -0.72; Al(s) 1.66 -2.49 -0.36; Br(l) 0.95 3.61 2.39; Br(l) 5.50 -0.50 1.73; Br(l) 3.72 2.84 0.10"}}, "doubts": ["The barrier to getting through the layer from the gas has no estimate here, and may be what limits this step.", "Some of these results are doubtful; see the notes after them."], "notes_on_the_results": {"doubts": ["Al(CH3)3*, with the layer, moves an atom of the slab by about 1.49 Å, so it doesn't simply lie on the face as that was cut.", "In rev-vdW-DF2 1 of 6 starts of Al(CH3)3* didn't stay as they were. The lowest of those moved an atom of the surface by 2.6 Å, 0.76 eV above the given state.", "On PET-MAD 13 of 112 starts of Al(CH3)3* broke up, so it may split where it reaches the slab, as most of those starts put it in a ready hole in the layer. Its state is only the lowest that stayed whole.", "Al(CH3)2*, with the layer, moves an atom of the slab by about 1.31 Å, so it doesn't simply lie on the face as that was cut.", "CH3*, with the layer, moves an atom of the slab by about 1.62 Å, so it doesn't simply lie on the face as that was cut.", "In rev-vdW-DF2 1 of 5 starts of CH3* didn't stay as they were. The lowest of those moved an atom of the surface by 2.1 Å, 0.19 eV below the given state, which may be short-lived.", "The top, with the layer, moves an atom of the slab by about 1.46 Å, so it doesn't simply lie on the face as that was cut."]}, "run_times": ["a search for a fragment's layers with the learned potential PET-MAD (104 atoms): 5,865 s on 16 vCPUs (AMD EPYC).", "anneals by molecular dynamics, and relaxations with a learned potential, and not DFT (94 atoms): 144 s on one shared H100.", "relaxations with a learned potential, and not DFT (94 atoms): 2 s on one shared H100.", "rev-vdW-DF2 relaxation of a slab in our DFT code, 5 runs (94 atoms): 99 to 208 s each on 16 vCPUs (AMD EPYC, Intel Xeon).", "rev-vdW-DF2 single point on a slab in our DFT code, with a search for lower electronic states, 6 runs (94 to 107 atoms): 22 to 839 s each on 16 vCPUs (AMD EPYC, Intel Xeon).", "a search for a fragment's poses with the learned potential PET-MAD (97 atoms): 925 s on 16 vCPUs (Intel Xeon).", "a search for a step's saddles with the learned potential PET-MAD, 2 runs (97 to 107 atoms): 1,111 to 2,319 s each on 16 vCPUs (Intel Xeon).", "a search for a fragment's poses among spectators with the learned potential PET-MAD (107 atoms): 2,683 s on 16 vCPUs (Intel Xeon).", "rev-vdW-DF2 search for a saddle and its ends in our DFT code, with the learned potential PET-MAD choosing the steps (107 atoms): 3,239 s on 16 vCPUs (Intel Xeon).", "r²SCAN+rVV10 single point on a slab in our DFT code, with a search for lower electronic states, 3 runs (94 to 107 atoms): 229 to 544 s each on 16 vCPUs (Intel Xeon).", "optB88-vdW single point on a slab in our DFT code, with a search for lower electronic states, 3 runs (94 to 107 atoms): 56 to 273 s each on 16 vCPUs (AMD EPYC, Intel Xeon).", "RPBE single point on a slab in our DFT code, with a search for lower electronic states, 3 runs (94 to 107 atoms): 42 to 147 s each on 16 vCPUs (AMD EPYC, Intel Xeon).", "rev-vdW-DF2 force constants of an adsorbate by finite differences in our DFT code, 3 runs (107 atoms): 500 to 1,629 s each on 16 vCPUs (AMD EPYC, Intel Xeon)."]}